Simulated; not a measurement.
{"formula": "Ag3Br5", "space_group": "P-1", "property": "Bader charges", "method": {"name": "r²SCAN+rVV10, with Bader's analysis of the density", "program": "our DFT code", "known_error": "In our tests on over 100 crystals, our DFT code's and VASP's mean charges of an element differed by 0.01 e in the median, and by about 0.3 e at most, in perchlorates, where our DFT code's match a calculation with all the electrons."}, "notes": ["Sites are numbered by element in the order of the structure's list, and are given only where an element's atoms differ by 0.05 e or more.", "A Bader charge is not an oxidation state: in a salt it's usually smaller, and in an alloy it also counts how the atoms share the space.", "Our own script averages the atoms' charges, and gives any maximum of the density on a bond between two like atoms of a non-metal or metalloid to those atoms."], "caution": "The crystal's structure or ground state is in some doubt; see the notes after the results.", "values": {"mean_charges_e": {"Ag": 0.53, "Br": -0.32}, "charges_of_unlike_sites_e": {"Ag1": 0.54, "Ag2": 0.55, "Ag3": 0.49, "Br1": -0.03, "Br2": -0.3, "Br3": -0.47}, "mean_basin_volumes_Å3": {"Ag": 21.6, "Br": 29.8}}, "structure": {"cell": {"a": 4.149, "b": 6.978, "c": 8.7, "alpha": 62.1, "beta": 74.11, "gamma": 86.17}, "sites": [["Ag", "1a", 0, 0, 0], ["Ag", "1e", 0.5, 0.5, 0], ["Ag", "1f", 0.5, 0, 0.5], ["Br", "1g", 0, 0.5, 0.5], ["Br", "2i", 0.1313, 0.4635, 0.7854], ["Br", "2i", 0.3974, 0.058, 0.2091]], "relaxed_in": "r²SCAN+rVV10", "starting_structure": "a calculated one from the Alexandria database"}, "ground_state": {"method": "r²SCAN+rVV10", "program": "our DFT code", "energy_above_hull_meV_per_atom": 63, "magnetic_order": "none"}, "notes_on_the_results": {"notes": ["The remaining notes are on the crystal's structure and ground state.", "The crystal's relaxation moved far from the starting structure.", "At its size, the gap in r²SCAN+rVV10 is typically 20 to 40% too narrow, by our tests, and can be under half the real one."]}, "run_times": {"this_property": ["Our DFT code, r²SCAN+rVV10 single point with Bader charges (8 atoms, 200 k-points): 6 s on 16 vCPUs (AMD EPYC)."]}}